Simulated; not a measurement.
{"formula": "Sc2Se3", "space_group": "C2/m", "property": "lattice thermal conductivity", "of": {"temperature_K": 600}, "method": {"name": "the phonons' Boltzmann equation with three-phonon, four-phonon and isotope scattering, and wave-like tunnelling between branches, on forces from r²SCAN", "program": "The DFT code, phono3py 4.13 and FourPhonon 1.3, with our own scripts for the force constants", "known_error": "In our test of r²SCAN near 300 K on 44 crystals that are bonded in three dimensions, it lay typically 13% above single crystals' measured values and 50% above polycrystals', and one in ten was off by a factor of 2."}, "notes": ["The conductivity is a mean over directions, for the perfect lattice as it is at 0 K, whether or not that survives to this temperature.", "The force constants were fitted to the forces in 142 randomly displaced supercells, with Born charges found by perturbation theory with r²SCAN.", "The strongest bonds set the cubic forces' share, which says little of a loosely held atom.", "The carriers' medians are weighted by the heat that each mode carries, and that of the free path needn't be the product of the other two. These medians follow whichever modes still carry the heat, so more scattering can raise them.", "Branches are counted from the lowest at each wavevector.", "The phonons' mesh has 810 wavevectors, and a listed mode's share of the heat is that of all its equivalent wavevectors together. The modes nearest Γ also stand for the longer waves that the mesh misses, so their shares, and those of the lowest frequencies, depend on the mesh.", "Tunnelling between branches is in the conductivity, and is left out of the shares of the heat and of the medians.", "The grains' walls are taken to scatter every phonon. The values by axis within one grain have the bulk crystal's tunnelling.", "An element's sites are numbered in the order in which the structure lists them.", "Wavevectors q are in the reciprocal axes of the conventional cell."], "structure": {"cell": {"a": 6.67, "b": 11.542, "c": 6.666, "beta": 109.55}, "sites": [["Sc", "2a", 0, 0, 0], ["Sc", "2d", 0, 0.5, 0.5], ["Sc", "4g", 0, 0.3339, 0], ["Se", "4i", 0.2565, 0, 0.7514], ["Se", "8j", 0.2487, 0.3362, 0.7553]], "relaxed_in": "r²SCAN", "starting_structure": "a calculated one from the Alexandria database"}, "values": {"conductivity_W_per_m_K": 2.2, "conductivity_by_axis_W_per_m_K": {"a": 2.4, "b": 2.3, "c": 2.0}, "principal_conductivities_W_per_m_K": [1.9, 2.3, 2.4], "isotopically_pure_conductivity_W_per_m_K": 2.2, "conductivity_in_100_nm_grains_W_per_m_K": 1.7, "conductivity_by_axis_within_one_100_nm_grain_W_per_m_K": {"a": 1.9, "b": 1.8, "c": 1.5}, "frequency_below_which_heat_is_carried_in_100_nm_grains_cm-1": {"50%": 60, "90%": 154}, "percent_of_heat_by_the_lowest_three_branches_in_100_nm_grains": 74, "lattice_thermal_diffusivity_mm2_per_s": 1.3, "isochoric_heat_capacity_MJ_per_m3_K": 1.69, "heat_carriers": {"median_free_path_nm": 17, "median_speed_km_per_s": 2.4, "median_lifetime_ps": 6.6, "percent_of_heat_capacity_that_carries_half_the_heat": 1.3}, "frequency_below_which_heat_is_carried_cm-1": {"50%": 53, "90%": 132}, "percent_of_heat_by_frequency_cm-1": {"0 to 20": 9, "20 to 40": 27, "40 to 60": 23, "60 to 80": 17, "80 to 100": 8, "100 to 120": 4, "120 to 140": 2, "140 to 160": 2, "160 to 180": 1, "180 to 200": 1, "over 200": 5}, "percent_of_heat_by_branch": {"1": 30, "2": 25, "3": 25, "4": 2, "5": 1, "6": 3, "7 to 30": 14}, "modes_that_carry_the_most_heat": [{"branch": 2, "at": "q = (1/9, 0, −1/9)", "equivalent_wavevectors": 2, "frequency_cm-1": 18, "speed_km_per_s": 2.6, "lifetime_ps": 120, "percent_of_heat": 3.1}, {"branch": 3, "at": "q = (0, 0, 1/9)", "equivalent_wavevectors": 2, "frequency_cm-1": 26, "speed_km_per_s": 4.4, "lifetime_ps": 34, "percent_of_heat": 2.5}, {"branch": 1, "at": "q = (0, 1/5, 1/9)", "equivalent_wavevectors": 4, "frequency_cm-1": 22, "speed_km_per_s": 2.6, "lifetime_ps": 47, "percent_of_heat": 2.2}, {"branch": 3, "at": "q = (1/9, 0, 0)", "equivalent_wavevectors": 2, "frequency_cm-1": 28, "speed_km_per_s": 4.6, "lifetime_ps": 27, "percent_of_heat": 2.2}, {"branch": 1, "at": "q = (1/9, 0, −1/9)", "equivalent_wavevectors": 2, "frequency_cm-1": 18, "speed_km_per_s": 2.6, "lifetime_ps": 77, "percent_of_heat": 2.0}, {"branch": 3, "at": "q = (0, 1/5, 0)", "equivalent_wavevectors": 2, "frequency_cm-1": 28, "speed_km_per_s": 4.8, "lifetime_ps": 20, "percent_of_heat": 1.9}, {"branch": 1, "at": "q = (0, 1/5, 0)", "equivalent_wavevectors": 2, "frequency_cm-1": 15, "speed_km_per_s": 2.6, "lifetime_ps": 63, "percent_of_heat": 1.7}, {"branch": 3, "at": "q = (1/9, 1/5, −1/9)", "equivalent_wavevectors": 4, "frequency_cm-1": 41, "speed_km_per_s": 4.4, "lifetime_ps": 9.4, "percent_of_heat": 1.2}], "heat_capacity_weighted_anharmonic_linewidth_percent_of_frequency": 3.4, "cubic_forces_at_classical_thermal_displacements_percent_of_harmonic": 25, "four_phonon_percent_of_heat_carrying_phonons_scattering": 8, "tunnelling_percent_of_conductivity": 11}, "ground_state": {"method": "r²SCAN", "program": "dft", "energy_above_hull_meV_per_atom": 0, "magnetic_order": "none"}, "notes_on_the_results": {"notes": ["The direction of the lowest principal value lies 6° from the normal to a and b.", "The conductivity would be 9% higher without four-phonon scattering, and unchanged in the relaxation-time approximation.", "Our own correction for the longest sound waves, which phono3py's mesh samples poorly, gives 10% of the conductivity.", "Tunnelling isn't calculated again for the mean values without four-phonon scattering, with one isotope of each element and in grains, but is held at 0.24 W/(m K).", "By the fitted force constants, the lowest optical mode at Γ is 97 cm⁻¹, with 68% of its kinetic energy on Se (47% on Se2 and 22% on Se1) and 32% on Sc (20% on Sc1 and 11% on Sc3); and the lowest mode of the waves that double the cell, at q = (0, 0, 1/2), is 53 cm⁻¹, moving the atoms mostly along b, with 74% of its kinetic energy on Se (49% on Se2 and 25% on Se1) and 26% on Sc (13% on Sc3 and 13% on Sc1).", "A separate calculation of its harmonic spectrum, by frozen waves, found no imaginary mode at its own wavevectors.", "The remaining notes are on the crystal's structure and ground state.", "At its size, the gap in r²SCAN is typically 20 to 40% too narrow, by our tests, and can be under half the real one."]}, "run_times": {"this_property": ["Drawing of randomly displaced supercells: 1 s on 4 vCPUs (Intel Xeon).", "r²SCAN single point, 102 runs: from 11 s (40 atoms, 2×2×2 k-mesh) to 48 s (50 atoms, 18 k-points) on 16 vCPUs (AMD EPYC), summing to 31 min.", "r²SCAN single point, 44 runs: from 21 s (30 atoms, 9 k-points) to 42 s (50 atoms, 4 k-points) on 4 vCPUs (AMD EPYC), summing to 24 min.", "r²SCAN DFPT permittivity and Born charges with their ground state (10 atoms, 4×4×4 k-mesh, 6×6×6 k-mesh for the density and further k-points of its own for the field's response): 83 s on 16 vCPUs (AMD EPYC).", "phono3py and FourPhonon, phonon Boltzmann transport with three-phonon scattering and randomly sampled four-phonon processes, after a fit of force constants to given forces (10 atoms, 810 three-phonon q-points): 6.8 min on 16 vCPUs (AMD EPYC).", "Together these used 12 vCPU-hours."]}}